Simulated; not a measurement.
{"formula": "LaMg2InSn", "space_group": "I4mm", "property": "Mössbauer parameters", "of": {"nucleus": "119Sn"}, "method": {"name": "r²SCAN", "program": "dft", "known_error": "In our tests its isomer shifts missed 27 measured ones by 0.12 mm/s on average, and its splittings were typically a quarter off, and too large for tin(II)."}, "notes": ["The parameters are for atoms at rest. Velocities are for the γ ray of 23.87 keV. The splitting has the sign of eQVzz, for the excited level's tabulated quadrupole moment Q of −132 mb (Stone, IAEA, INDC(NDS)-0833, 2021).", "The isomer shift is against CaSnO₃ or SnO₂, from the density at the nucleus by a straight line that is fitted to the measured shifts of 27 sites. How well it ranks similar crystals hasn't been tested.", "Spin–orbit coupling is left out, which can move the gradients at and beside In and Sn. In our tests it moved some heavy elements' by next to nothing, and Bi's in Bi₂Se₃ by over half."], "structure": {"cell": {"a": 4.603, "c": 12.565}, "sites": [["La", "2a", 0, 0, 0], ["Mg", "4b", 0, 0.5, 0.2476], ["In", "2a", 0, 0, 0.3828], ["Sn", "2a", 0, 0, 0.6052]], "relaxed_in": "r²SCAN", "starting_structure": "a calculated one from the Open Quantum Materials Database"}, "values": {"sites": {"Sn": {"isomer_shift_mm_per_s": 1.85, "quadrupole_splitting_mm_per_s": -0.87, "Vzz_1e21_V_per_m2": 10.5, "asymmetry": 0, "Vzz_axis": "along c (towards a neighbouring In)"}}}, "ground_state": {"method": "r²SCAN", "program": "dft", "energy_above_hull_meV_per_atom": 26, "magnetic_order": "none"}, "notes_on_the_results": {"notes": ["By Löwdin's projections, Sn's valence shell holds 1.48 s and 3.65 p electrons, of which the p orbital along the axis of Vzz holds 1.11 electrons, and the two across it 1.27 each on average. These counts move charge from anions to cations, so they compare only between sites with like neighbours, and to about 0.03 electron. In our tests an imbalance of under 0.2 electron followed the gradient poorly. In a few test crystals an s electron was worth about +3.6 mm/s of shift, and a p electron −0.4."]}, "run_times": {"this_property": ["r²SCAN single point with electric field gradients, 2 runs (5 atoms): 23 s (1,600 k-points) and 42 s (3,087 k-points) on 4 vCPUs (AMD EPYC).", "r²SCAN single point (5 atoms, 800 k-points): 19 s on 4 vCPUs (AMD EPYC).", "Together these used 5.6 vCPU-minutes."]}}